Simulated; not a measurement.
{"material": "Pm-3m Ti₃AlN(110) on P6₃/mcm Zr₅Al₃C(10-10)", "family": "joints between two conductors", "design": {"substrate": "Zr5Al3C", "film": "Ti3AlN", "fit": 1}, "method": "One abrupt interface between two stoichiometric slabs in vacuum, at 0 K, with the film strained to the substrate. Indices are on the axes of each space group's standard setting. Each crystal was relaxed beforehand in r²SCAN+rVV10 in VASP. The learned potential PET-MAD ranked its faces and endings, and with D3 chose the arrangement, and but for magnetic metals and some other magnets set the film's thinning and inner displacements and each slab's far face, which DFT holds as they are. r²SCAN+rVV10 in our DFT code (PAW, 480 eV, dipole correction) relaxed up to 6 Å on each side of the interface, and the same atoms of each slab alone, for up to three pairs of endings. The values are those of the pair with the highest work of separation less the cost of its two cuts, which is the potential's less what the bare slabs gain in DFT.", "check_against_measurements": {"summary": "The works were compared with published values for 30 pairs. The 6 pairs of solid elements, whose values rest on estimated surface energies, were 0.27 J/m² off (root mean square), but the 24 of a metal on a carbide, nitride or boride, mostly measured as liquid drops and then raised by 28% (the median by which the solid metals' calculated surface energies exceed their liquids' measured surface tensions), were 1.3 J/m² too high on average, and their differences hardly beat predicting none (1.15 against 1.26 J/m²). The work functions of 41 faces, nearly all of elements, were 0.31 eV off, and 0.11 eV too low on average. Works between other compounds, and the distance, are unchecked. About a fifth of the library was added after this comparison: most of its magnets, ordered alloys and semimetals, every crystal of over 24 atoms, and those with Pr, Nd or a noble gas.", "properties": {"work of separation": {"bar": "missed, with an error in a change of 1.18 J/m², against a bar of 0.45 and 1.44 for predicting no change", "least_change_taken_as_resolved": "1.45 J/m²"}, "contact potential": {"bar": "missed, with an error in a change of 0.41 eV, against a bar of 0.30 and 0.82 for predicting no change", "least_change_taken_as_resolved": "0.45 eV"}}}, "warnings": ["Nothing tests how far the two crystals would react in time, or whether this interface could be grown. Other faces, endings or oxygen contents can give very different values."], "substrate": {"formula": "Zr5Al3C", "space_group": "P6_3/mcm", "lattice_lengths_A": [8.297, 8.297, 5.617], "face": "(10-10)", "cells_in_the_ending": 1, "outer_planes_before_relaxing": "Al₂, Zr₂ at 0.5 Å, Zr₂ at 1.3 Å, Zr₂Al₂C₂ at 2.9 Å", "on_the_relaxed_bare_face": "each element's outermost atom lies at a depth of 0.0 Å for Al, 0.5 Å for Zr and 2.9 Å for C", "bare_work_function_eV": 4.68}, "film": {"formula": "Ti3AlN", "space_group": "Pm-3m", "lattice_lengths_A": [4.11, 4.11, 4.11], "face": "(110)", "cells_in_the_ending": 1, "outer_planes_before_relaxing": "Ti₂, TiAlN at 1.5 Å, Ti₂ at 2.9 Å", "on_the_relaxed_bare_face": "each element's outermost atom lies at a depth of 0.0 Å for Ti, 1.1 Å for Al and 1.4 Å for N", "note": "The lattice lengths are the unstrained crystal's, and the bare levels the strained film's.", "bare_work_function_eV": 4.05}, "fit": "2 cells of Ti₃AlN(110) on 1 of Zr₅Al₃C(10-10), with [1-10] along [0001], in 46.6 Å² and 76 atoms; the film is strained by +0.9% and −3.4% in the plane and +1.2% along its normal", "values": {"work_of_separation_J_per_m2": 3.68, "shortest_distance_across_A": 2.64, "contact_potential_eV": -0.63}, "standard_errors": {}, "definitions": {"work_of_separation_J_per_m2": "The energy to part the interface into two relaxed slabs, with the film still strained.", "shortest_distance_across_A": "The shortest distance between an atom of the substrate and one of the film.", "contact_potential_eV": "The film's work function less the substrate's, on the bare faces that join."}, "search": ["the learned potential PET-MAD, with D3's dispersion, relaxed 30 placings of 3 pairs of endings, and has a work of separation of 3.98 J/m² for this one", "Zr₅Al₃C ends, before relaxing and in one cell of its face, in Al₂, Zr₂ at 0.5 Å, Zr₂ at 1.3 Å, Zr₂Al₂C₂ at 2.9 Å", "Ti₃AlN ends, before relaxing and in one cell of its face, in Ti₂, TiAlN at 1.5 Å, Ti₂ at 2.9 Å"], "other_endings": ["in the same DFT with Ti₃AlN ending in Ti, TiAlN at 1.5 Å, Ti₂ at 2.9 Å (the cut goes through a plane of Ti₂, and leaves it partly filled, with Ti), which ranks 0.37 J/m² behind: contact potential −1.78 eV and work of separation 3.21 J/m², with a bare work function of 2.90 eV for Ti₃AlN and N–Al nearest across (its joined cell's furthest atom, of Al, moved 1.61 Å; less sure, for a rearranged joined cell)", "in the same DFT with Ti₃AlN ending in TiAlN, Ti₂ at 1.5 Å, TiAlN at 2.9 Å, which ranks 0.72 J/m² behind: contact potential −0.98 eV and work of separation 2.98 J/m², with a bare work function of 3.70 eV for Ti₃AlN and N–Al nearest across (its joined cell's furthest atom, of Zr, moved 0.63 Å)"], "bonding": "shortest distance across 2.64 Å (Ti–Al, the film's atom first); contacts within 1.17 times their covalent radii and 0.7 Å of both atoms' shortest: Ti–Al 15.0 per nm² at 2.64–3.05 Å, Ti–Zr 8.6 per nm² at 2.76–3.44 Å, Al–Zr 4.3 per nm² at 3.22–3.44 Å", "structure": {"cell_A": [[5.617, 0.0, 0.0], [0.0, 8.297, 0.0], [0.0, 0.0, 38.4]], "symbols": "Al Al Zr Zr Zr Zr Zr Zr Al Al C C Zr Zr Zr Zr Al Al Al Al Zr Zr Zr Zr Zr Zr Al Al C C Zr Zr Zr Zr Al Al Ti Al N Ti Ti Ti Al N Ti Ti Ti Al N Ti Ti Ti Al N Ti Ti Ti Al N Ti Ti Ti Al N Ti Ti Ti Al N Ti Ti Ti Al N Ti Ti", "substrate_atoms": 36, "positions_from_the_learned_potential_A": [[4.21, 5.8, 6.68], [1.4, 2.5, 6.68], [0.01, 8.3, 7.18], [2.81, 0.0, 7.18], [1.41, 5.08, 8.0], [4.22, 3.21, 8.0], [4.22, 6.01, 9.55], [1.41, 2.28, 9.55], [4.21, 0.8, 9.54], [1.41, 7.5, 9.54], [0.0, 4.15, 9.58], [2.81, 4.15, 9.58], [4.21, 3.21, 11.17], [1.41, 5.08, 11.18], [0.0, 0.0, 11.94], [2.81, 0.0, 11.94], [1.4, 2.49, 12.43], [4.21, 5.81, 12.43], [4.21, 1.66, 13.85], [1.4, 6.63, 13.85], [0.0, 4.15, 14.34], [2.81, 4.15, 14.34], [1.41, 0.96, 15.13], [4.21, 7.35, 15.1], [4.21, 1.85, 16.69], [1.4, 6.44, 16.69], [4.21, 4.91, 16.75], [1.42, 3.37, 16.79], [0.01, 0.01, 16.69], [2.79, 0.01, 16.69], [4.21, 7.33, 18.26], [1.39, 0.95, 18.4], [0.01, 4.22, 19.21], [2.84, 4.27, 19.24], [1.38, 6.63, 19.46], [4.2, 1.52, 19.5], [4.14, 1.08, 31.72], [1.33, 1.08, 31.39], [4.14, 3.16, 31.57], [2.7, 3.16, 30.21], [5.57, 3.15, 30.21], [1.34, 1.08, 28.57], [4.14, 1.09, 28.69], [1.33, 3.16, 28.69], [5.56, 3.16, 27.2], [2.74, 3.16, 27.21], [4.15, 1.07, 25.77], [1.34, 1.08, 25.83], [4.14, 3.17, 25.71], [2.8, 3.41, 24.19], [5.56, 3.4, 24.26], [1.33, 1.08, 23.22], [4.13, 1.07, 23.12], [1.34, 3.2, 22.8], [5.45, 2.74, 21.54], [2.59, 2.55, 21.38], [4.14, 5.23, 31.72], [1.33, 5.23, 31.39], [4.14, 7.31, 31.57], [2.7, 7.3, 30.21], [5.57, 7.3, 30.21], [1.34, 5.23, 28.57], [4.14, 5.23, 28.69], [1.33, 7.31, 28.69], [5.56, 7.31, 27.2], [2.74, 7.31, 27.21], [4.15, 5.24, 25.93], [1.34, 5.25, 25.75], [4.15, 7.28, 25.67], [2.74, 7.06, 24.16], [5.51, 7.06, 24.13], [1.33, 5.26, 22.11], [4.13, 5.2, 22.17], [1.34, 7.33, 22.67], [0.0, 7.97, 21.23], [2.81, 7.84, 21.29]], "relaxed_positions_A": [[4.21, 5.8, 6.68], [1.4, 2.5, 6.68], [0.01, 8.3, 7.18], [2.81, 0.0, 7.18], [1.41, 5.08, 8.0], [4.22, 3.21, 8.0], [4.22, 6.01, 9.55], [1.41, 2.28, 9.55], [4.21, 0.8, 9.54], [1.41, 7.5, 9.54], [0.0, 4.15, 9.58], [2.81, 4.15, 9.58], [4.21, 3.21, 11.17], [1.41, 5.08, 11.18], [0.0, 0.0, 11.94], [2.81, 0.0, 11.94], [1.4, 2.49, 12.43], [4.21, 5.81, 12.43], [4.21, 1.66, 13.85], [1.4, 6.63, 13.85], [0.0, 4.15, 14.34], [2.81, 4.15, 14.34], [1.41, 0.94, 15.14], [4.21, 7.37, 15.12], [4.22, 1.84, 16.71], [1.4, 6.44, 16.69], [4.21, 4.9, 16.76], [1.43, 3.37, 16.78], [0.01, 0.01, 16.73], [2.79, 0.02, 16.74], [4.2, 7.33, 18.28], [1.37, 0.96, 18.42], [0.03, 4.15, 19.17], [2.85, 4.28, 19.27], [1.36, 6.62, 19.45], [4.2, 1.52, 19.54], [4.13, 1.07, 31.76], [1.32, 1.07, 31.42], [4.13, 3.14, 31.6], [2.7, 3.14, 30.24], [5.57, 3.14, 30.24], [1.33, 1.07, 28.61], [4.14, 1.07, 28.72], [1.33, 3.15, 28.72], [5.55, 3.14, 27.23], [2.73, 3.14, 27.24], [4.14, 1.06, 25.77], [1.33, 1.07, 25.83], [4.14, 3.16, 25.75], [2.79, 3.41, 24.23], [5.54, 3.42, 24.29], [1.32, 1.06, 23.23], [4.12, 1.06, 23.12], [1.33, 3.18, 22.83], [5.45, 2.74, 21.58], [2.59, 2.57, 21.42], [4.13, 5.22, 31.76], [1.32, 5.22, 31.42], [4.13, 7.29, 31.6], [2.7, 7.29, 30.24], [5.57, 7.29, 30.24], [1.33, 5.22, 28.61], [4.14, 5.22, 28.72], [1.33, 7.29, 28.72], [5.55, 7.29, 27.23], [2.73, 7.29, 27.24], [4.14, 5.23, 25.96], [1.34, 5.23, 25.8], [4.14, 7.27, 25.71], [2.74, 7.03, 24.19], [5.51, 7.05, 24.17], [1.34, 5.23, 22.17], [4.13, 5.2, 22.08], [1.33, 7.29, 22.7], [-0.02, 7.94, 21.27], [2.78, 7.81, 21.32]], "largest_force_eV_per_A": 0.028}, "run_times": ["structure search with the learned potential PET-MAD and D3 (76 atoms): 198 s on 16 vCPUs (AMD EPYC).", "r²SCAN+rVV10 relaxation of a slab in our DFT code, 7 runs (36 to 76 atoms): 28 to 270 s each on 16 vCPUs (AMD EPYC).", "r²SCAN+rVV10 single point of a slab in our DFT code, 7 runs (36 to 76 atoms): 24 to 310 s each on 16 vCPUs (AMD EPYC, Intel Xeon)."]}